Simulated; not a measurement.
{"formula": "Rb2TeI2Br4", "space_group": "I4/m", "property": "spin–orbit splittings at the band edges", "method": {"name": "r²SCAN with spin–orbit coupling", "program": "dft", "known_error": "In our tests on 11 semiconductors with no atom heavier than tellurium, r²SCAN's split-off energies were typically 5% under the measured ones (in Carrier and Wei, arXiv:cond-mat/0403409), while its gaps are usually too narrow, and its spin splittings have had only one test against measurement (Sakano et al., arXiv:1205.3005)."}, "notes": ["The bands, and so the gap, were made self-consistent with spin–orbit coupling, with no atom moved.", "The crystal has an inversion, which with time reversal keeps every level twofold, so no band's spins are split.", "Coordinates of k are in the reciprocal axes of the conventional cell.", "The remaining notes are on the crystal's structure and ground state.", "The gap of a halide in r²SCAN+rVV10 is typically 25 to 35% too narrow, by our tests.", "With spin–orbit coupling a gap in r²SCAN+rVV10 is usually too narrow, so it needn't be nearer the real one than the gap without."], "structure": {"cell": {"a": 7.614, "c": 11.49}, "sites": [["Rb", "4d", 0, 0.5, 0.25], ["Te", "2a", 0, 0, 0], ["I", "4e", 0, 0, 0.2562], ["Br", "8h", 0.1963, 0.2982, 0]], "relaxed_in": "r²SCAN+rVV10", "starting_structure": "a calculated one, made by putting other elements into a structure from the Materials Project or the Crystallography Open Database and relaxing it with the learned potential PET-OMat"}, "values": {"r²SCAN_gap_without_the_coupling_eV": 1.88, "r²SCAN_gap_with_the_coupling_eV": 1.76, "valence_top_at": "zone-boundary point k = (0, 0, 1)", "conduction_bottom_at": "zone-boundary point k = (0.5, 0, 0.5)", "valence_spin_splitting_meV": 0, "valence_spin_splitting_coefficient_α_eV_Å": 0, "conduction_spin_splitting_meV": 0, "conduction_spin_splitting_coefficient_α_eV_Å": 0}, "ground_state": {"method": "r²SCAN+rVV10", "program": "dft", "energy_above_hull_meV_per_atom": 4, "magnetic_order": "none"}, "notes_on_the_results": {"notes": ["Without the coupling, neither edge is a threefold level that lies clear of the other bands, so no split-off energy is given."]}, "run_times": {"this_property": ["r²SCAN single point, 2 runs (9 atoms): 8 s (3×3×3 k-mesh) and 12 s (5×5×5 k-mesh) on 4 vCPUs (Intel Xeon).", "r²SCAN single point with band energies, 2 runs (9 atoms, 3×3×3 k-mesh): 12 s (bands at 29 k-points) and 17 s (bands at 54 k-points) on 4 vCPUs (Intel Xeon).", "r²SCAN+SOC single point with band energies (9 atoms, 3×3×3 k-mesh, with a search for the band edges over many further k-points): 14 s on 16 vCPUs (Intel Xeon).", "Together these used 7.0 vCPU-minutes."]}}